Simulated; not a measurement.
{"property": "core-level binding energies and their shifts (XPS)", "surface": "aminated monoclinic HfO₂(001), with 3.8 bridging NH₂ and 3.8 bridging OH per nm²", "species": "AcOH (acetic acid), adsorbed whole. 1 of its O is bonded to 2 Hf of the surface; 1 of its C is bonded to 1 N of the surface. It donates 1 hydrogen bond. Within the slab 1 Hf–N bond opened.", "structure_from": "r²SCAN+rVV10 in our DFT code relaxed it, after a search with a learned potential. It's the lowest structure found in which the adsorbate stays whole, but the search also met a lower product of a reaction. In that functional it lies at -1.19 eV from the clean slab and the free adsorbate.", "series": ["Core levels after adsorption of AcOH on monoclinic HfO₂(001), changing how the surface is ended"], "slab": "The slab was cut from the bulk crystal, with 4 trilayers, of which the lowest is held. NH₃ was split on it, at places that were sought with the learned potential PET-MAD and ranked in r²SCAN+rVV10. Its back has the same ending, which is held too. Here its cell has 28 H, 8 N, 66 O, 32 Hf and 2 C in all, on 1.06 nm², which makes 0.95 of the added species per nm². The clean face is metastable, as a rearranged form of a slab of 128 atoms lies about 0.5 eV lower in r²SCAN+rVV10.", "definition": "A binding energy is the energy that takes one electron out of that atom's core shell, with the other electrons relaxed and the nuclei held, as in the main line of an X-ray photoelectron spectrum (XPS). It counts from the clean face's vacuum level, with the substrate's own lines held where they are on the clean face, as spectra are aligned in practice. A measured spectrum counts from the sample's Fermi level, and so lies several eV lower, so it's the distances between the lines here, the substrate's included, that compare with one. A shift is this line less the other, so that a positive one is a higher binding energy. Its initial-state part is the change in the depth of the shell's Kohn–Sham level without a hole, and its final-state part is the rest, which is negative where the hole is better screened. Satellites, multiplets and vibrations are left out.", "method": "Plane-wave PAW DFT in VASP 6.6.1, in r²SCAN, HSE06 and PBEsol, all on that one structure, with a cutoff of 450 eV, real-space projectors, Gaussian smearing of 0.05 eV, the Γ point, and the Coulomb kernel cut off across the vacuum. The PAW files are H, N_GW, O, Hf_sv_GW and C. Each energy is the difference of two self-consistent total energies, with and without the hole (ΔSCF). The hole is spherical and has no spin, and the rest of the core is frozen. The runs have no spin. The electron leaves the slab. Our own classical correction turns the thin slab, with a hole in every cell, into a thick solid with one hole. It treats the hole as a charge in a layered dielectric (after Komsa and Pasquarello, Phys. Rev. Lett. 110, 095505, 2013), whose permittivity is the slab's own answer to a field in r²SCAN. With a hole the bands' fillings are held, with few or no empty bands, so VASP's warnings of too few bands and of their order are expected. The energy is minimised until a step gains under 3 meV, or for at most 16 steps (twice, if those still gain over 30), in PBEsol from the ground state's orbitals, and then in each other functional from the last one's. That aims at the state which grows out of the ground state, though where the hole pulls an empty level down, electrons can drift into it. Charges are Bader's, from critic2, and count the hole's own. They're only a rough guide to a shift, since a hole makes its atom's basin swell, and the border between two atoms of one element moves easily. So a species' gain of Bader electrons overstates what the hole draws from the slab, most of all where its atom is bonded to the surface. A bond here is a distance within about 0.4 Å of the sum of two covalent radii.", "scale": "The calculation gives only differences, so each functional is made to match one measured line of each element, which no shift depends on: O 1s at 539.9 eV in H2O gas (as given by Ozaki et al., 2016); C 1s at 290.84 eV in CH4 gas (as given by Wang and Chong, 2025); Hf 4f7/2 at 14.2 eV from the Fermi level in hafnium (as given by the X-Ray Data Booklet), with HSE06 made to match r²SCAN on HfCl4 gas instead; N 1s at 405.52 eV in NH3 gas (as given by Jana and Herbert, 2023). ", "known_errors": "Our lab check was on OH, water and small molecules on oxides, half of them on TiO₂. r²SCAN missed 14 measured shifts between two lines of one element in one sample by 0.30 eV on average, or 11% of their mean size (HSE06 by 0.31 eV and PBEsol by 0.29 eV), and by 1.1 at most, and had the right sign in 14 of the 14 of 0.2 eV or more. It missed 4 distances between lines of unlike elements by 0.34 eV on average, or 0.16% (HSE06 by 0.26 eV and PBEsol by 0.53 eV), and by 0.5 at most. That met our own marks. It had no case like this one, with such a species on this sort of substrate, so these values' errors may be larger. A transition metal's own line in a compound is less sure: r²SCAN missed 6 measured shifts of Ti, Cr, Fe and Co between gases by 0.45 eV on average, or 18% (HSE06 by 0.30 eV). The scale of Hf is set in a metallic crystal, and carries over to other materials less well. On such scales r²SCAN's binding energies of gases were off from measurements by -0.1 to +0.1 eV for Sn, -1.2 to -0.3 eV for Ti, -1.1 to -0.3 eV for Cr, +0.3 to +0.4 eV for Fe and +0.2 to +0.9 eV for Co (at most 0.3%), and no other element was tested. A distance between such a line and another element's has that error too, and shifts between like compounds should be surer. On the molecules by which we chose the PAW files, r²SCAN's shifts differed on average from those of all-electron PySCF, whose whole core relaxes, by 0.03 eV for O (2%; 8 molecules; 0.05 eV in the final-state part alone), 0.05 eV for C (1%; 10 molecules; 0.03 eV in the final-state part alone), 0.04 eV for Hf (2%; 3 molecules; 0.25 eV in the final-state part alone) and 0.04 eV for N (1%; 8 molecules; 0.02 eV in the final-state part alone). In tests on a few insulators and semiconductors, a line moved by 0.03 eV on average and 0.16 at most with the holes twice as far apart, at the same coverage (21 holes, in PBEsol); by 0.03 eV on average and 0.10 at most with a thicker slab (9 holes, in PBEsol); by 0.01 eV on average and 0.08 at most with a finer k-mesh (15 holes, in PBEsol); by 0.03 eV on average and 0.13 at most with a cutoff of 600 eV and exact projectors (9 holes, in r²SCAN). Between our thin slabs of one compound, the distance of the substrate's own lines from each other varies by up to about 0.4 eV (0.7 in SrTiO₃). No shift of a surface species from a free molecule was checked against measurements, and such a one also has the error of the face's vacuum level. The lines are for this coverage, and include the field of the species in the other cells. In three PBEsol tests outside metals, a quarter of the coverage moved a line by 0.14 to 0.37 eV, or 14 to 27% of the species' change to the vacuum level. A line also depends on its structure: bonds 0.02 Å shorter moved one molecule's Hf 4f by 0.22 eV.", "substrate": {"about": "Its own lines are of a hole on one atom near the clean slab's middle, which is only 5 Å under its outermost atoms, moved by their initial-state shifts to the mean of that element's atoms there.", "binding_energy_eV": {"Hf 4f7/2": {"r²SCAN": 20.8, "HSE06": 20.77, "PBEsol": 20.41}, "O 1s": {"r²SCAN": 534.71, "HSE06": 534.7, "PBEsol": 534.81}}, "standard_deviation_of_those_atoms'_levels_in_r²SCAN_eV": {"Hf": 0.02, "O": 0.16}, "electronic_permittivity_in_the_slab's_middle_in_r²SCAN": 4.3, "change_of_the_vacuum_level_from_the_clean_face's_in_r²SCAN_eV": -0.24}, "lines": [{"line": "O 1s", "atom": "O1", "which_is": "O in AcOH, bonded to C, and to 2 Hf of the surface", "atoms_like_it_with_itself": 1, "bond_lengths_ang": {"C": [1.38], "surface Hf": [2.13, 2.14]}, "height_over_the_clean_face's_outermost_heavy_atom_ang": -0.2, "binding_energy_eV": {"r²SCAN": 535.93, "HSE06": 535.93, "PBEsol": 536.03}, "shifts": [{"from": "the substrate's own line", "eV": {"r²SCAN": 1.22, "HSE06": 1.24, "PBEsol": 1.21}, "initial-state_part_in_r²SCAN_eV": 0.39, "final-state_part_in_r²SCAN_eV": 0.83}, {"from": "free AcOH's O bonded to C", "eV": {"PBEsol": -2.23}, "initial-state_part_in_r²SCAN_eV": -0.17, "final-state_part_in_r²SCAN_eV": -2.09}], "in_r²SCAN": {"bader_charge_without_and_with_the_hole_e": [-1.27, -0.75], "species'_gain_of_bader_electrons_with_the_hole": 0.36, "correction_for_the_hole's_images_already_included_eV": 3.2}}, {"line": "C 1s", "atom": "C2", "which_is": "C in AcOH, bonded to 2 O and C, and to N of the surface", "atoms_like_it_with_itself": 1, "bond_lengths_ang": {"O": [1.38, 1.4], "C": [1.52], "surface N": [1.49]}, "height_over_the_clean_face's_outermost_heavy_atom_ang": 1.1, "binding_energy_eV": {"r²SCAN": 293.59, "HSE06": 293.72, "PBEsol": 293.52}, "shifts": [{"from": "free AcOH's C bonded to 2 O and C", "eV": {"r²SCAN": -1.66, "HSE06": -1.75, "PBEsol": -1.64}, "initial-state_part_in_r²SCAN_eV": 0.34, "final-state_part_in_r²SCAN_eV": -2.0}], "in_r²SCAN": {"bader_charge_without_and_with_the_hole_e": [1.45, 0.28], "species'_gain_of_bader_electrons_with_the_hole": 0.67, "correction_for_the_hole's_images_already_included_eV": 3.37}}, {"line": "O 1s", "atom": "O3", "which_is": "O in AcOH, bonded to H and C", "atoms_like_it_with_itself": 1, "bond_lengths_ang": {"H": [0.98], "C": [1.4]}, "hydrogen_bonds": ["donated to O, 2.07 Å from the H"], "height_over_the_clean_face's_outermost_heavy_atom_ang": 1.6, "binding_energy_eV": {"r²SCAN": 537.31, "HSE06": 537.33, "PBEsol": 537.27}, "shifts": [{"from": "the substrate's own line", "eV": {"r²SCAN": 2.6, "HSE06": 2.63, "PBEsol": 2.46}, "initial-state_part_in_r²SCAN_eV": 0.91, "final-state_part_in_r²SCAN_eV": 1.69}, {"from": "free AcOH's O bonded to H and C", "eV": {"r²SCAN": -2.82, "HSE06": -2.82, "PBEsol": -2.87}, "initial-state_part_in_r²SCAN_eV": -1.26, "final-state_part_in_r²SCAN_eV": -1.56}], "in_r²SCAN": {"bader_charge_without_and_with_the_hole_e": [-1.23, -0.74], "species'_gain_of_bader_electrons_with_the_hole": 0.28, "correction_for_the_hole's_images_already_included_eV": 3.39}}, {"line": "C 1s", "atom": "C4", "which_is": "C in AcOH, bonded to 3 H and C", "atoms_like_it_with_itself": 1, "bond_lengths_ang": {"H": [1.09, 1.09, 1.09], "C": [1.52]}, "height_over_the_clean_face's_outermost_heavy_atom_ang": 2.0, "binding_energy_eV": {"r²SCAN": 289.72, "HSE06": 289.75, "PBEsol": 289.67}, "shifts": [{"from": "free AcOH's C bonded to 3 H and C", "eV": {"r²SCAN": -1.86, "HSE06": -1.86, "PBEsol": -1.89}, "initial-state_part_in_r²SCAN_eV": -0.46, "final-state_part_in_r²SCAN_eV": -1.4}], "in_r²SCAN": {"bader_charge_without_and_with_the_hole_e": [-0.02, -1.08], "species'_gain_of_bader_electrons_with_the_hole": 0.22, "correction_for_the_hole's_images_already_included_eV": 3.54}}, {"line": "Hf 4f7/2", "atom": "Hf5", "which_is": "surface Hf bonded to 6 O, and to O of the species", "atoms_like_it_with_itself": 1, "bond_lengths_ang": {"O": [2.03, 2.06, 2.17, 2.2, 2.22, 2.23], "species O": [2.14]}, "height_over_the_clean_face's_outermost_heavy_atom_ang": -1.6, "binding_energy_eV": {"r²SCAN": 20.97, "HSE06": 20.95, "PBEsol": 20.57}, "shifts": [{"from": "the substrate's own line", "eV": {"r²SCAN": 0.17, "HSE06": 0.18, "PBEsol": 0.16}, "initial-state_part_in_r²SCAN_eV": 0.03, "final-state_part_in_r²SCAN_eV": 0.14}], "in_r²SCAN": {"bader_charge_without_and_with_the_hole_e": [2.66, 2.8], "correction_for_the_hole's_images_already_included_eV": 2.99}}, {"line": "N 1s", "atom": "N6", "which_is": "surface N bonded to 2 H and Hf, and to C of the species", "atoms_like_it_with_itself": 1, "bond_lengths_ang": {"H": [1.01, 1.01], "Hf": [2.48], "species C": [1.49]}, "height_over_the_clean_face's_outermost_heavy_atom_ang": 1.2, "binding_energy_eV": {"r²SCAN": 404.53, "HSE06": 404.6, "PBEsol": 404.52}, "in_r²SCAN": {"bader_charge_without_and_with_the_hole_e": [-1.19, -1.24], "correction_for_the_hole's_images_already_included_eV": 3.37}}, {"line": "Hf 4f7/2", "atom": "Hf7", "which_is": "surface Hf bonded to 5 O and N, and to O of the species", "atoms_like_it_with_itself": 1, "bond_lengths_ang": {"O": [2.01, 2.05, 2.09, 2.15, 2.22], "N": [2.48], "species O": [2.13]}, "height_over_the_clean_face's_outermost_heavy_atom_ang": -1.3, "binding_energy_eV": {"r²SCAN": 20.72, "HSE06": 20.69, "PBEsol": 20.33}, "shifts": [{"from": "the substrate's own line", "eV": {"r²SCAN": -0.08, "HSE06": -0.08, "PBEsol": -0.08}, "initial-state_part_in_r²SCAN_eV": -0.23, "final-state_part_in_r²SCAN_eV": 0.15}], "in_r²SCAN": {"bader_charge_without_and_with_the_hole_e": [2.61, 2.75], "correction_for_the_hole's_images_already_included_eV": 3.03}}], "agreement_of_the_functionals": {"shifts_whose_sign_they_agree_on": 7, "shifts_whose_sign_they_disagree_on": 0, "other_shifts_within_0.1_eV_of_zero_in_one_or_more": 1, "their_mean_span": "0.06 eV, or 3% of the shifts' mean size"}, "clean_face's_top_atoms'_binding_energies_in_r²SCAN_eV": ["N bonded to 2 H and 2 Hf, 0.0 Å deep: 402.16", "Hf bonded to 5 O and N, 1.3 Å deep: 20.60", "O bonded to H and 2 Hf, 0.9 Å deep: 535.74", "Hf bonded to 6 O and N, 1.6 Å deep: 20.81", "O bonded to 2 Hf, 0.4 Å deep: 534.07", "O bonded to 3 Hf, 1.8 Å deep: 534.58", "O bonded to 4 Hf, 2.9 Å deep: 535.05"], "structure": {"about": "In Å, with z along the outward normal. The atoms with lines are numbered, and the rest of the species and the slab's nearest atoms follow.", "cell_ang": [[10.179, 0.0, 0.0], [0.0, 10.368, 0.0], [0.0, 0.0, 25.0]], "atoms": ["O1 0.00 0.00 0.00", "C2 0.29 0.17 1.34", "O3 1.00 -0.95 1.80", "C4 -0.95 0.43 2.18", "Hf5 -1.25 -1.03 -1.40", "N6 1.22 1.34 1.36", "Hf7 0.83 1.64 -1.07", "H -1.64 -0.40 2.05", "H -1.44 1.35 1.86", "H -0.67 0.50 3.23", "H 0.54 -1.70 1.37", "H 2.14 1.02 1.62", "H 0.90 2.05 2.01", "O -0.70 2.62 -0.22", "O -3.04 -1.99 -1.62", "O 2.02 3.24 -1.57", "O -0.58 -2.53 -0.16", "O 0.27 0.18 -2.45", "O 2.73 0.66 -0.83", "O -2.43 0.65 -0.70", "O -2.02 -0.34 -3.34", "O -0.21 2.69 -2.72", "O -0.23 -2.51 -2.72", "H -1.80 1.36 -0.41", "H 3.32 1.37 -0.47", "H -1.77 6.57 -0.32", "Hf 0.83 -3.57 -1.12", "H -4.38 -0.68 0.52", "H 0.76 4.52 0.49", "Hf -1.26 4.16 -1.37", "O 2.05 -2.00 -1.64", "H -0.44 -4.89 1.03", "Hf -3.73 -1.39 -3.65", "Hf 1.36 3.80 -3.63", "Hf 1.36 -1.38 -3.63"]}, "run_times": ["the ground state of a slab in VASP, in PBEsol and then r²SCAN and then HSE06, with its answer to a field (136 atoms): 2,657 s on 16 vCPUs (AMD EPYC).", "a core hole of a slab in VASP, in PBEsol and then r²SCAN and then HSE06, 7 runs (136 atoms): 1,099 to 2,263 s each on 16 vCPUs (AMD EPYC, Intel Xeon)."]}